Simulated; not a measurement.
{"formula": "Ti4CoPd", "space_group": "P4/mmm", "property": "magnetic moments under pressure", "method": {"name": "r²SCAN, from cells of slightly less and more volume with the shape and atoms relaxed, at 0 K", "program": "dft", "known_error": "In our tests of r²SCAN on three strongly magnetic metals, the net moment's fall with pressure was within 12% of the measured one in two of them, but three times too small in YFe₂, and in 29 crystals whose d ln m/d ln V was 1 or more, another meta-GGA found no magnetic order in half, and typically differed by a factor of two in the rest."}, "notes": ["The remaining notes are on the crystal's structure and ground state.", "r²SCAN puts the magnetic metals Cr, Fe and Co too low in energy beside many of their compounds, so one that has been made can seem unstable, most of all where that element is among its competing phases.", "r²SCAN can give a metal moments that are too large, or that the real one lacks, and can choose the wrong order."], "caution": "The crystal's structure or ground state is in some doubt; see the notes after the results.", "structure": {"cell": {"a": 3.03, "c": 9.906}, "sites": [["Ti", "2g", 0, 0, 0.3291], ["Ti", "2h", 0.5, 0.5, 0.1494], ["Co", "1a", 0, 0, 0], ["Pd", "1d", 0.5, 0.5, 0.5]], "relaxed_in": "r²SCAN", "starting_structure": "a calculated one from the Open Quantum Materials Database"}, "values": {"log_moment_slope_with_log_volume": 2.17, "hydrostatic_bulk_modulus_GPa": 146}, "ground_state": {"method": "r²SCAN", "program": "dft", "energy_above_hull_meV_per_atom": 9, "magnetic_order": "ferromagnetic", "kind_of_order_is_decided_in_this_method": false}, "notes_on_the_results": {"notes": ["With 2% less and more volume (steps of 0.02 in ln V), and the shape and atoms relaxed, in the same magnetic order, the pressure changes by +3.04 and −2.79 GPa, which is a bulk modulus of 146 GPa. Each 1% of volume changes a by 0.30% and c by 0.39%.", "The integral of the spin density's size, which is 0.34 μB per atom, changes by −4.32% when squeezed and by +4.35% when stretched, so d ln m/d ln V is 2.17. The net moment changes by −0.004 and +0.003 μB per formula unit.", "The remaining notes are on the crystal's structure and ground state.", "The magnetic order is undecided, since the lowest states are too close to rank with confidence."]}, "run_times": {"this_property": ["r²SCAN relaxation in a fixed cell, 7 runs (6 atoms, 972 k-points, spin-polarised): from 7 s (1 step) to 32 s (4 steps) on 16 vCPUs, summing to 91 s."]}}